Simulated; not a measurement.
{"formula": "Cu2TiSn", "space_group": "P4/mmm", "property": "magnetic moments under pressure", "method": {"name": "r²SCAN, from cells of slightly less and more volume with the shape and atoms relaxed, at 0 K", "program": "dft", "known_error": "In our tests of r²SCAN on three strongly magnetic metals, the net moment's fall with pressure was within 12% of the measured one in two of them, but three times too small in YFe₂, and in 29 crystals whose d ln m/d ln V was 1 or more, another meta-GGA found no magnetic order in half, and typically differed by a factor of two in the rest."}, "notes": ["The values leave out spin–orbit coupling."], "caution": "The crystal's structure or ground state is in some doubt; see the notes after the results.", "structure": {"cell": {"a": 3.959, "c": 3.923}, "sites": [["Cu", "2e", 0, 0.5, 0.5], ["Ti", "1a", 0, 0, 0], ["Sn", "1c", 0.5, 0.5, 0]], "relaxed_in": "r²SCAN", "starting_structure": "a calculated one from the Alexandria database"}, "values": {"log_moment_slope_with_log_volume": 2.79, "hydrostatic_bulk_modulus_GPa": 123}, "ground_state": {"method": "r²SCAN", "program": "dft", "energy_above_hull_meV_per_atom": 64, "magnetic_order": "antiferromagnetic"}, "notes_on_the_results": {"notes": ["With 2% less and more volume (steps of 0.02 in ln V), and the shape and atoms relaxed, in the same magnetic order, the pressure changes by +2.57 and −2.34 GPa, which is a bulk modulus of 123 GPa. Each 1% of volume changes a by 0.30% and c by 0.40%.", "The integral of the spin density's size, which is 0.25 μB per atom, changes by −5.83% when squeezed and by +5.33% when stretched, so d ln m/d ln V is 2.79.", "The remaining notes are on the crystal's structure and ground state.", "Only some starts reach its moments, and DFT often gives such a metal moments that the real one lacks, so this one's may not be real."]}, "run_times": {"this_property": ["r²SCAN relaxation in a fixed cell, 7 runs (8 atoms, 9×9×9 k-mesh, spin-polarised, 1 step): 9 to 29 s each on 16 vCPUs, summing to 1.7 min."]}}